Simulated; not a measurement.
{"series": "dissociative adsorption, as the site's atoms change (reaction: Ge₂H₆(g) → GeH₃* + GeH₃*; crystal: Si; face: (001)-2×1 with rebonded SB steps; cover of the other sites: H; site: two neighbouring rebonded atoms at a step's foot)", "what_changes": "the site's atoms", "about": "These values are gathered from the members' own records, and the series may have further members that aren't given here. A pair of members is compared in the methods that have both. The methods disagree on it if two put it in opposite orders, each by more than any stated margin, and it's otherwise too close to tell if one is within that margin. Signs are counted likewise. A percentage is null where the mean size is within the margin. Agreement between methods doesn't show that they're right.", "quantities": [{"quantity": "the barrier from the lowest earlier minimum on the surface to the saddle, in eV", "methods_and_checks": ["Plane-wave PAW DFT on slabs in the DFT code, with no zero-point terms. A learned potential proposed the structures, r²SCAN+rVV10 converged them, and any other method is a single point on those. This sort of step missed our check against measurements. Against 3 measured activation energies of hydrides' and HCl's sticking on Si(001) and Ge(001), with zero-point terms added and the lowest of our mechanisms for each, r²SCAN+rVV10 was off by 0.33 eV on average (98% of their mean size), and too low in each. On the same structures the error was 0.26 eV (77%) in HSE06-D3(BJ), 0.21 eV (62%) in rev-vdW-DF2, 0.19 eV (57%) in RPBE. An apparent activation energy of sticking is only a rough measure of the saddle's energy from the gas. RPBE has no dispersion term, so can put a state that dispersion binds, as it does a large adsorbed molecule, far too high. The methods' agreement is therefore also counted without it."], "members": [{"member": "at two neighbouring rebonded atoms at a step's foot (bare Ge and bare Ge)", "r²SCAN+rVV10": 0.5, "HSE06-D3(BJ)": 0.53, "rev-vdW-DF2": 0.51, "RPBE": 0.67}, {"member": "at two neighbouring rebonded atoms at a step's foot (bare Si and bare Ge)", "note": "Its own record lists a doubt. Its reaction energy is for the product in which GeH₃ goes to the Si atom and GeH₃ to the Ge atom, and its other values are for a path on which GeH₃ goes to the Ge atom and GeH₃ to the Si atom.", "r²SCAN+rVV10": 0.56, "HSE06-D3(BJ)": 0.56, "rev-vdW-DF2": 0.55, "RPBE": 0.7}, {"member": "at two neighbouring rebonded atoms at a step's foot (bare Si and bare Si)", "note": "Its own record lists a doubt.", "r²SCAN+rVV10": 0.41, "HSE06-D3(BJ)": 0.39, "rev-vdW-DF2": 0.4, "RPBE": 0.53}], "agreement": {"margin": 0.03, "all methods but RPBE": {"on_each_member's_sign": {"agree": 3, "disagree": 0}, "on_each_pair's_order": {"agree": 2, "disagree": 0, "too_close_to_tell": 1}}, "all methods": {"on_each_member's_sign": {"agree": 3, "disagree": 0}, "on_each_pair's_order": {"agree": 2, "disagree": 0, "too_close_to_tell": 1}}, "HSE06-D3(BJ) against r²SCAN+rVV10": {"on_each_member's_sign": {"agree": 3, "disagree": 0}, "on_each_pair's_order": {"agree": 2, "disagree": 0, "too_close_to_tell": 1}, "mean_difference": 0.00333, "mean_absolute_difference_as_percent_of_the_mean_size": 3.4, "mean_absolute_difference_in_changes_between_members_as_percent_of_their_mean_size": 33.3}, "rev-vdW-DF2 against r²SCAN+rVV10": {"on_each_member's_sign": {"agree": 3, "disagree": 0}, "on_each_pair's_order": {"agree": 3, "disagree": 0}, "mean_difference": -0.00333, "mean_absolute_difference_as_percent_of_the_mean_size": 2.0, "mean_absolute_difference_in_changes_between_members_as_percent_of_their_mean_size": 13.3}, "RPBE against r²SCAN+rVV10": {"on_each_member's_sign": {"agree": 3, "disagree": 0}, "on_each_pair's_order": {"agree": 2, "disagree": 0, "too_close_to_tell": 1}, "mean_difference": 0.143, "mean_absolute_difference_as_percent_of_the_mean_size": 29.3, "mean_absolute_difference_in_changes_between_members_as_percent_of_their_mean_size": 33.3}}}, {"quantity": "the largest rise on the whole way from the reactants to the products, any desorption included, in eV", "methods_and_checks": ["Plane-wave PAW DFT on slabs in the DFT code, with no zero-point terms. A learned potential proposed the structures, r²SCAN+rVV10 converged them, and any other method is a single point on those. This sort of step missed our check against measurements. Against 3 measured activation energies of hydrides' and HCl's sticking on Si(001) and Ge(001), with zero-point terms added and the lowest of our mechanisms for each, r²SCAN+rVV10 was off by 0.33 eV on average (98% of their mean size), and too low in each. On the same structures the error was 0.26 eV (77%) in HSE06-D3(BJ), 0.21 eV (62%) in rev-vdW-DF2, 0.19 eV (57%) in RPBE. An apparent activation energy of sticking is only a rough measure of the saddle's energy from the gas. RPBE has no dispersion term, so can put a state that dispersion binds, as it does a large adsorbed molecule, far too high. The methods' agreement is therefore also counted without it."], "members": [{"member": "at two neighbouring rebonded atoms at a step's foot (bare Ge and bare Ge)", "r²SCAN+rVV10": 0.5, "HSE06-D3(BJ)": 0.53, "rev-vdW-DF2": 0.51, "RPBE": 0.67}, {"member": "at two neighbouring rebonded atoms at a step's foot (bare Si and bare Ge)", "note": "Its own record lists a doubt. Its reaction energy is for the product in which GeH₃ goes to the Si atom and GeH₃ to the Ge atom, and its other values are for a path on which GeH₃ goes to the Ge atom and GeH₃ to the Si atom.", "r²SCAN+rVV10": 0.56, "HSE06-D3(BJ)": 0.56, "rev-vdW-DF2": 0.55, "RPBE": 0.7}, {"member": "at two neighbouring rebonded atoms at a step's foot (bare Si and bare Si)", "note": "Its own record lists a doubt.", "r²SCAN+rVV10": 0.41, "HSE06-D3(BJ)": 0.39, "rev-vdW-DF2": 0.4, "RPBE": 0.61}], "agreement": {"margin": 0.03, "all methods but RPBE": {"on_each_member's_sign": {"agree": 3, "disagree": 0}, "on_each_pair's_order": {"agree": 2, "disagree": 0, "too_close_to_tell": 1}}, "all methods": {"on_each_member's_sign": {"agree": 3, "disagree": 0}, "on_each_pair's_order": {"agree": 2, "disagree": 0, "too_close_to_tell": 1}}, "HSE06-D3(BJ) against r²SCAN+rVV10": {"on_each_member's_sign": {"agree": 3, "disagree": 0}, "on_each_pair's_order": {"agree": 2, "disagree": 0, "too_close_to_tell": 1}, "mean_difference": 0.00333, "mean_absolute_difference_as_percent_of_the_mean_size": 3.4, "mean_absolute_difference_in_changes_between_members_as_percent_of_their_mean_size": 33.3}, "rev-vdW-DF2 against r²SCAN+rVV10": {"on_each_member's_sign": {"agree": 3, "disagree": 0}, "on_each_pair's_order": {"agree": 3, "disagree": 0}, "mean_difference": -0.00333, "mean_absolute_difference_as_percent_of_the_mean_size": 2.0, "mean_absolute_difference_in_changes_between_members_as_percent_of_their_mean_size": 13.3}, "RPBE against r²SCAN+rVV10": {"on_each_member's_sign": {"agree": 3, "disagree": 0}, "on_each_pair's_order": {"agree": 2, "disagree": 0, "too_close_to_tell": 1}, "mean_difference": 0.17, "mean_absolute_difference_as_percent_of_the_mean_size": 34.7, "mean_absolute_difference_in_changes_between_members_as_percent_of_their_mean_size": 40.0}}}, {"quantity": "the saddle's energy from the gas, in eV", "methods_and_checks": ["Plane-wave PAW DFT on slabs in the DFT code, with no zero-point terms. A learned potential proposed the structures, r²SCAN+rVV10 converged them, and any other method is a single point on those. This sort of step missed our check against measurements. Against 3 measured activation energies of hydrides' and HCl's sticking on Si(001) and Ge(001), with zero-point terms added and the lowest of our mechanisms for each, r²SCAN+rVV10 was off by 0.33 eV on average (98% of their mean size), and too low in each. On the same structures the error was 0.26 eV (77%) in HSE06-D3(BJ), 0.21 eV (62%) in rev-vdW-DF2, 0.19 eV (57%) in RPBE. An apparent activation energy of sticking is only a rough measure of the saddle's energy from the gas. RPBE has no dispersion term, so can put a state that dispersion binds, as it does a large adsorbed molecule, far too high. The methods' agreement is therefore also counted without it."], "members": [{"member": "at two neighbouring rebonded atoms at a step's foot (bare Ge and bare Ge)", "r²SCAN+rVV10": -0.01, "HSE06-D3(BJ)": -0.18, "rev-vdW-DF2": -0.15, "RPBE": 0.69}, {"member": "at two neighbouring rebonded atoms at a step's foot (bare Si and bare Ge)", "note": "Its own record lists a doubt. Its reaction energy is for the product in which GeH₃ goes to the Si atom and GeH₃ to the Ge atom, and its other values are for a path on which GeH₃ goes to the Ge atom and GeH₃ to the Si atom.", "r²SCAN+rVV10": -0.05, "HSE06-D3(BJ)": -0.25, "rev-vdW-DF2": -0.25, "RPBE": 0.62}, {"member": "at two neighbouring rebonded atoms at a step's foot (bare Si and bare Si)", "note": "Its own record lists a doubt.", "r²SCAN+rVV10": -0.01, "HSE06-D3(BJ)": -0.24, "rev-vdW-DF2": -0.24, "RPBE": 0.61}], "agreement": {"margin": 0.03, "all methods but RPBE": {"on_each_member's_sign": {"agree": 1, "disagree": 0, "too_close_to_tell": 2}, "on_each_pair's_order": {"agree": 1, "disagree": 0, "too_close_to_tell": 2}}, "all methods": {"on_each_member's_sign": {"agree": 0, "disagree": 3}, "on_each_pair's_order": {"agree": 1, "disagree": 0, "too_close_to_tell": 2}}, "HSE06-D3(BJ) against r²SCAN+rVV10": {"on_each_member's_sign": {"agree": 1, "disagree": 0, "too_close_to_tell": 2}, "on_each_pair's_order": {"agree": 1, "disagree": 0, "too_close_to_tell": 2}, "mean_difference": -0.2, "mean_absolute_difference_as_percent_of_the_mean_size": null, "mean_absolute_difference_in_changes_between_members_as_percent_of_their_mean_size": null}, "rev-vdW-DF2 against r²SCAN+rVV10": {"on_each_member's_sign": {"agree": 1, "disagree": 0, "too_close_to_tell": 2}, "on_each_pair's_order": {"agree": 1, "disagree": 0, "too_close_to_tell": 2}, "mean_difference": -0.19, "mean_absolute_difference_as_percent_of_the_mean_size": null, "mean_absolute_difference_in_changes_between_members_as_percent_of_their_mean_size": null}, "RPBE against r²SCAN+rVV10": {"on_each_member's_sign": {"agree": 0, "disagree": 1, "too_close_to_tell": 2}, "on_each_pair's_order": {"agree": 1, "disagree": 0, "too_close_to_tell": 2}, "mean_difference": 0.663, "mean_absolute_difference_as_percent_of_the_mean_size": null, "mean_absolute_difference_in_changes_between_members_as_percent_of_their_mean_size": null}}}, {"quantity": "the adsorption energy, in eV", "methods_and_checks": ["Plane-wave PAW DFT on slabs in the DFT code, with no zero-point terms. A learned potential proposed the structures, r²SCAN+rVV10 converged them, and any other method is a single point on those. This sort of step missed our check against measurements. Against 3 measured activation energies of hydrides' and HCl's sticking on Si(001) and Ge(001), with zero-point terms added and the lowest of our mechanisms for each, r²SCAN+rVV10 was off by 0.33 eV on average (98% of their mean size), and too low in each. On the same structures the error was 0.26 eV (77%) in HSE06-D3(BJ), 0.21 eV (62%) in rev-vdW-DF2, 0.19 eV (57%) in RPBE. An apparent activation energy of sticking is only a rough measure of the saddle's energy from the gas. RPBE has no dispersion term, so can put a state that dispersion binds, as it does a large adsorbed molecule, far too high. The methods' agreement is therefore also counted without it."], "members": [{"member": "at two neighbouring rebonded atoms at a step's foot (bare Ge and bare Ge)", "r²SCAN+rVV10": -0.51, "HSE06-D3(BJ)": -0.71, "rev-vdW-DF2": -0.67, "RPBE": 0.02}, {"member": "at two neighbouring rebonded atoms at a step's foot (bare Si and bare Ge)", "note": "Its own record lists a doubt. Its reaction energy is for the product in which GeH₃ goes to the Si atom and GeH₃ to the Ge atom, and its other values are for a path on which GeH₃ goes to the Ge atom and GeH₃ to the Si atom.", "r²SCAN+rVV10": -0.61, "HSE06-D3(BJ)": -0.81, "rev-vdW-DF2": -0.8, "RPBE": -0.08}, {"member": "at two neighbouring rebonded atoms at a step's foot (bare Si and bare Si)", "note": "Its own record lists a doubt.", "r²SCAN+rVV10": -0.42, "HSE06-D3(BJ)": -0.63, "rev-vdW-DF2": -0.64, "RPBE": 0.07}], "agreement": {"margin": 0.03, "all methods but RPBE": {"on_each_member's_sign": {"agree": 3, "disagree": 0}, "on_each_pair's_order": {"agree": 2, "disagree": 0, "too_close_to_tell": 1}}, "all methods": {"on_each_member's_sign": {"agree": 1, "disagree": 1, "too_close_to_tell": 1}, "on_each_pair's_order": {"agree": 2, "disagree": 0, "too_close_to_tell": 1}}, "HSE06-D3(BJ) against r²SCAN+rVV10": {"on_each_member's_sign": {"agree": 3, "disagree": 0}, "on_each_pair's_order": {"agree": 3, "disagree": 0}, "mean_difference": -0.203, "mean_absolute_difference_as_percent_of_the_mean_size": 39.6, "mean_absolute_difference_in_changes_between_members_as_percent_of_their_mean_size": 5.3}, "rev-vdW-DF2 against r²SCAN+rVV10": {"on_each_member's_sign": {"agree": 3, "disagree": 0}, "on_each_pair's_order": {"agree": 2, "disagree": 0, "too_close_to_tell": 1}, "mean_difference": -0.19, "mean_absolute_difference_as_percent_of_the_mean_size": 37.0, "mean_absolute_difference_in_changes_between_members_as_percent_of_their_mean_size": 31.6}, "RPBE against r²SCAN+rVV10": {"on_each_member's_sign": {"agree": 1, "disagree": 1, "too_close_to_tell": 1}, "on_each_pair's_order": {"agree": 3, "disagree": 0}, "mean_difference": 0.517, "mean_absolute_difference_as_percent_of_the_mean_size": 100.6, "mean_absolute_difference_in_changes_between_members_as_percent_of_their_mean_size": 21.1}}}, {"quantity": "the reaction energy, in eV", "methods_and_checks": ["Plane-wave PAW DFT on slabs in the DFT code, with no zero-point terms. A learned potential proposed the structures, r²SCAN+rVV10 converged them, and any other method is a single point on those. This sort of step missed our check against measurements. Against 3 measured activation energies of hydrides' and HCl's sticking on Si(001) and Ge(001), with zero-point terms added and the lowest of our mechanisms for each, r²SCAN+rVV10 was off by 0.33 eV on average (98% of their mean size), and too low in each. On the same structures the error was 0.26 eV (77%) in HSE06-D3(BJ), 0.21 eV (62%) in rev-vdW-DF2, 0.19 eV (57%) in RPBE. An apparent activation energy of sticking is only a rough measure of the saddle's energy from the gas. RPBE has no dispersion term, so can put a state that dispersion binds, as it does a large adsorbed molecule, far too high. The methods' agreement is therefore also counted without it."], "members": [{"member": "at two neighbouring rebonded atoms at a step's foot (bare Ge and bare Ge)", "r²SCAN+rVV10": -2.36, "HSE06-D3(BJ)": -2.61, "rev-vdW-DF2": -2.24, "RPBE": -1.62}, {"member": "at two neighbouring rebonded atoms at a step's foot (bare Si and bare Ge)", "note": "Its own record lists a doubt. Its reaction energy is for the product in which GeH₃ goes to the Si atom and GeH₃ to the Ge atom, and its other values are for a path on which GeH₃ goes to the Ge atom and GeH₃ to the Si atom.", "r²SCAN+rVV10": -2.55, "HSE06-D3(BJ)": -2.79, "rev-vdW-DF2": -2.48, "RPBE": -1.85}, {"member": "at two neighbouring rebonded atoms at a step's foot (bare Si and bare Si)", "note": "Its own record lists a doubt.", "r²SCAN+rVV10": -2.73, "HSE06-D3(BJ)": -2.97, "rev-vdW-DF2": -2.72, "RPBE": -2.09}], "agreement": {"margin": 0.03, "all methods but RPBE": {"on_each_member's_sign": {"agree": 3, "disagree": 0}, "on_each_pair's_order": {"agree": 3, "disagree": 0}}, "all methods": {"on_each_member's_sign": {"agree": 3, "disagree": 0}, "on_each_pair's_order": {"agree": 3, "disagree": 0}}, "HSE06-D3(BJ) against r²SCAN+rVV10": {"on_each_member's_sign": {"agree": 3, "disagree": 0}, "on_each_pair's_order": {"agree": 3, "disagree": 0}, "mean_difference": -0.243, "mean_absolute_difference_as_percent_of_the_mean_size": 9.6, "mean_absolute_difference_in_changes_between_members_as_percent_of_their_mean_size": 2.7}, "rev-vdW-DF2 against r²SCAN+rVV10": {"on_each_member's_sign": {"agree": 3, "disagree": 0}, "on_each_pair's_order": {"agree": 3, "disagree": 0}, "mean_difference": 0.0667, "mean_absolute_difference_as_percent_of_the_mean_size": 2.6, "mean_absolute_difference_in_changes_between_members_as_percent_of_their_mean_size": 29.7}, "RPBE against r²SCAN+rVV10": {"on_each_member's_sign": {"agree": 3, "disagree": 0}, "on_each_pair's_order": {"agree": 3, "disagree": 0}, "mean_difference": 0.693, "mean_absolute_difference_as_percent_of_the_mean_size": 27.2, "mean_absolute_difference_in_changes_between_members_as_percent_of_their_mean_size": 27.0}}}]}